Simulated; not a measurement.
{"formula": "Ni5AuAl6", "space_group": "Cmmm", "property": "plasma frequency and Fermi velocity", "method": {"name": "r²SCAN", "program": "The DFT code and BoltzTraP2 26.3.1", "known_error": "In our tests on 28 metals, its plasma frequencies missed the measured ones by 13% in the median and were mostly too high, most of all in the magnets Fe and FeSn, at 1.7 and 2.6 times the measured."}, "notes": ["BoltzTraP2 interpolated the bands from 4232 irreducible k-points. The sums over the Fermi surface are at 300 K, without spin–orbit coupling. The plasma frequency is Drude's, unscreened. All electrons are taken to have one mean free path λ, which isn't calculated. Correlations that make electrons heavier are left out."], "structure": {"cell": {"a": 4.112, "b": 12.361, "c": 5.882}, "sites": [["Ni", "2a", 0, 0, 0], ["Ni", "4i", 0, 0.3366, 0], ["Ni", "4j", 0, 0.332, 0.5], ["Au", "2d", 0, 0, 0.5], ["Al", "4l", 0, 0.5, 0.2325], ["Al", "8n", 0, 0.1733, 0.2414]], "relaxed_in": "r²SCAN", "starting_structure": "a calculated one from the Alexandria database"}, "values": {"plasma_frequency_eV": 6.72, "rms_fermi_velocity_1e5_m_per_s": 7.96, "resistivity_times_mean_free_path_1e-16_ohm_m2": 8.89, "lowest_plasma_frequency_eV": 6.64, "highest_plasma_frequency_eV": 6.83, "resistivity_times_mean_free_path_along_best_axis_1e-16_ohm_m2": 8.65, "resistivity_times_mean_free_path_along_worst_axis_1e-16_ohm_m2": 9.05}, "ground_state": {"method": "r²SCAN", "program": "dft", "energy_above_hull_meV_per_atom": 47, "magnetic_order": "none"}, "notes_on_the_results": {"notes": ["The plasma frequency is 6.83 eV along a, 6.68 along c and 6.64 along b, with a root mean square of 6.72. On their own k-mesh, these sums have 0.34 states per eV and atom at the Fermi level.", "The resistivity times λ is 8.65 × 10⁻¹⁶ Ω m² along a, 8.98 along c and 9.05 along b, with a harmonic mean of 8.89.", "The remaining notes are on the crystal's structure and ground state.", "The crystal's relaxation began in space group P2/m with 12 atoms in the primitive cell, and ended within 0.03 Å of the higher symmetry of space group Cmmm."]}, "run_times": {"this_property": ["r²SCAN single point with band energies, 13 runs (12 atoms, 320 k-points): from 8 s (bands at 99 k-points) to 24 s (bands at 1,058 k-points) on 16 vCPUs (AMD EPYC), summing to 3.7 min.", "BoltzTraP2, band interpolation and Boltzmann transport, 4 runs (12 atoms, 6 bands): from 20 s (99 irreducible k-points) to 38 s (1,576 irreducible k-points) on 4 vCPUs (AMD EPYC), summing to 1.7 min.", "BoltzTraP2, band interpolation and Boltzmann transport (12 atoms, 6 bands, 4,232 irreducible k-points): 58 s on 32 vCPUs (AMD EPYC).", "Together these used 97 vCPU-minutes."]}}